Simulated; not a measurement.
{"fragment": "I", "formula": "I", "covered_by": "O*, 14 in the cell, or 13.0 a nm²", "face": "RuAl(100)", "about": "Part of a network of reactions for the thermal atomic layer deposition of RuAl on itself. The slab was cut from the crystal at rev-vdW-DF2's lattice (a = 2.993 Å), and is 8.8 Å thick, with its lowest 57% of atoms held and Al outermost. In rev-vdW-DF2 it had the lowest surface energy of 8 endings of 5 low-index faces that aren't polar, each in its smallest cell, at chemical potentials midway between those of the film's equilibria with its two neighbouring solids. In rev-vdW-DF2's tests of this slab with Cl, CO and an adatom, a finer k-mesh than the energies' moved an energy of adsorption by up to 0.02 eV (0.9%), a wider cell (where the site was the same) by 0.02 eV (0.9%), and more held layers by 0.02 eV (1.2%), where the percentages are of those energies' mean size.", "method": "Plane-wave PAW DFT in our DFT code. rev-vdW-DF2 made the structures and vibrations, from starts that learned potentials proposed, and r²SCAN+rVV10, optB88-vdW and RPBE are single points on those structures. optB88-vdW is close kin to rev-vdW-DF2, so their agreement shows little. RPBE has no dispersion, so it binds large fragments too weakly, to the slab and to each other. A star marks what is adsorbed. Energies are electronic, with no zero-point energy unless they say so. PET-MAD ran with D3 dispersion. The slab is Al48Ru36, with its lowest 48 atoms held, in a cell of 1.07 nm² by 25 Å, with a dipole correction. Its k-mesh is 2×2 shifted for structures and 3×3 for energies, which are extrapolated from a Gaussian smearing of 0.2 eV. Each energy had a search for lower electronic states. rev-vdW-DF2's also tested for a magnet, and the other methods have spin only where it found one. In a bond or a structure the slab's atoms are marked (s) and the layer's (l), and z is from the slab's highest atom under the layer alone. Atoms count as bonded within 1.22 times the sum of their covalent radii plus 0.1 Å, and hollows of different stacking aren't told apart. Wavenumbers are with the slab held still, so by the reduced mass the stretch of a bond to one of its atoms is too low, by up to about half where that atom is much the lighter. The layer is held still too, so the stretch of a heavy atom's bond to one of its light atoms can be several times too low. The layer's copies are spectators, and whatever the equation names is added to them. Every structure has that same count, which stay whole on the slab but are arranged anew, and its energy is taken against the layer alone, as its own search arranged it, which needn't be the lowest way. What is added can squeeze the spectators into the rest of a small cell, which can cost more than on a wide face at this coverage. Only a metal atom that is added, bare or in a complex, may bond to spectators, and not if one of its ligands is their like. Any other bond to one counts as another species, and so as another step. Whether such a layer would form, or last at a process's temperature, isn't tested here.", "the_layer_alone_in_rev-vdW-DF2": {"copies_by_their_bonds": {"O to 3 Al": 7, "O to 2 Al": 3, "O to 3 Al and 1 Ru": 3, "O to 2 Al and 1 Ru": 1}, "it_rebuilds_the_face": "It moves atoms of the slab by up to about 1.5 Å."}, "known_errors": ["Against 9 binding energies of H, O and small molecules on Ru, Rh and Ir, derived from measurements, the mean absolute error was 0.33 eV (29% of the mean size) in rev-vdW-DF2, 0.49 (43%) in r²SCAN+rVV10, 0.33 (29%) in optB88-vdW and 0.29 (25%) in RPBE. In rev-vdW-DF2, all of them were too strong. RPBE's error is mostly that of NH₃ and two alkanes, which it binds too weakly or not at all. In rev-vdW-DF2, 7 differences between them of over 0.2 eV (0.61 on average) were 25% off, and 100% had the right sign. So rev-vdW-DF2 missed our pass mark (0.2 eV and 25%, with differences under 50% off and 85% right in sign). Trends between faces are barely tested. No measured case had a halogen, a precursor or a large ligand, or was on Mo or a compound.", "That check is of clean faces. Among spectators only two values were checked, water's binding among O on Ru and CO's barrier to burning among O on Rh (with 0.44 of a layer, against the measured 0.5), and the mean absolute error was 0.18 eV (20% of the mean size) in rev-vdW-DF2, 0.33 (37%) in r²SCAN+rVV10, 0.18 (21%) in optB88-vdW and 0.27 (30%) in RPBE. These are too few for a pass.", "A lower arrangement may exist. A fragment that is no step's reactant has seldom had such a start.", "Of 161 random states and tops on covered faces, a search twice as long from another seed found one lower by over 0.1 eV for 29 (18%), by 1.12 eV at most, and only a higher one for 25. It found one for 1 of the 2 that had none.", "In 14 random cases with no spin in the narrower cells, VASP's r²SCAN+rVV10 gave the saddles' heights over their two ends within 0.008 eV of this program's on average (1.0% of their mean size), and 0.04 eV at worst."], "search": "The learned potential PET-MAD relaxed 124 starts, and then 64 changes to the lowest. Some were set aside, as two spectators came within bonding distance (25 starts); one of the slab's atoms left its site (11 starts); it bonded to a spectator (4 starts). Another learned potential relaxed the lowest again. DFT relaxed 2 of the proposed structures.", "reaction": "I(g) → I*", "its_energy_eV": {"covered": {"rev-vdW-DF2": -2.49, "r²SCAN+rVV10": -2.67, "optB88-vdW": -2.54, "RPBE": -1.8, "range": "0.87 eV, 37% of their mean size (0.18 eV without RPBE)", "signs": "agree"}, "clean": {"rev-vdW-DF2": -3.11, "r²SCAN+rVV10": -3.1, "optB88-vdW": -3.16, "RPBE": -2.76}}, "rise_from_the_clean_face_eV": {"rev-vdW-DF2": 0.62, "r²SCAN+rVV10": 0.43, "optB88-vdW": 0.61, "RPBE": 0.96, "range": "0.53 eV, 81% of their mean size (0.19 eV without RPBE)", "signs": "agree"}, "in_rev-vdW-DF2": {"bonded": "I to 2 Al", "bonded_on_the_clean_face": "I to 1 Al", "bonds_to_the_slab_Å": {"I1–Al(s)": [2.73, 2.92]}, "bader_charge_e": -0.68, "work_function_eV": {"the_layer_alone": 4.42, "with_it": 4.75}, "wavenumbers_cm-1": "46 67 107", "to_the_nearest_spectators_Å": ["I1–O(l) 3.28", "I1–O(l) 3.30", "I1–O(l) 3.31"], "structure_Å": "I1 0.00 0.00 1.99; Al(s) -1.37 0.49 -0.54; Al(s) 0.88 -1.36 -0.20; O(l) 1.92 0.15 -0.66; O(l) -0.01 -2.95 0.50; O(l) -1.23 2.26 -0.10"}, "notes_on_the_results": {"doubts": ["I*, with the layer, moves an atom of the slab by about 1.59 Å, so it doesn't simply lie on the face as that was cut."]}, "run_times": ["a search for a fragment's layers with the learned potential PET-MAD (109 atoms): 3,048 s on 16 vCPUs (AMD EPYC).", "anneals by molecular dynamics, and relaxations with a learned potential, and not DFT (98 atoms): 99 s on one shared H100.", "relaxations with a learned potential, and not DFT, 2 runs (98 to 99 atoms): 1 s each on one shared H100.", "rev-vdW-DF2 relaxation of a slab in our DFT code, 7 runs (98 to 99 atoms): 54 to 79 s each on 16 vCPUs (AMD EPYC).", "rev-vdW-DF2 single point on a slab in our DFT code, with a search for lower electronic states, 5 runs (98 to 99 atoms): 28 to 935 s each on 16 vCPUs (AMD EPYC, Intel Xeon).", "a search for a fragment's poses with the learned potential PET-MAD (85 atoms): 62 s on 16 vCPUs (AMD EPYC).", "a search for a fragment's poses among spectators with the learned potential PET-MAD (99 atoms): 559 s on 16 vCPUs (Intel Xeon).", "r²SCAN+rVV10 single point on a slab in our DFT code, with a search for lower electronic states, 3 runs (98 to 99 atoms): 113 to 289 s each on 16 vCPUs (AMD EPYC, Intel Xeon).", "optB88-vdW single point on a slab in our DFT code, with a search for lower electronic states, 3 runs (98 to 99 atoms): 39 to 139 s each on 16 vCPUs (AMD EPYC, Intel Xeon).", "RPBE single point on a slab in our DFT code, with a search for lower electronic states, 3 runs (98 to 99 atoms): 30 to 46 s each on 16 vCPUs (AMD EPYC, Intel Xeon).", "rev-vdW-DF2 force constants of an adsorbate by finite differences in our DFT code (99 atoms): 313 s on 16 vCPUs (Intel Xeon)."]}